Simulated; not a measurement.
{"material": "amorphous B₀.₇Al₀.₃O₁.₅ on GaN", "family": "amorphous insulators on GaN and silicon carbide", "design": {"channel": "GaN", "host": "B", "guest": "Al", "share": 0.3, "nitrogen": 0}, "what": "one cell of amorphous B₀.₇Al₀.₃O₁.₅", "formula": "Al15B35O75", "method": "Quenched from the melt with the learned potential PET-MAD, which also gave the vibrations, and relaxed with its cell in r²SCAN (our DFT code). The gap with vibrations is from one snapshot, so its difference from the gap at rest is noisy. A gap is at Γ. It passes over one filled level for every 20 anions, and up to as many empty ones that are spread over fewer than ten atoms. The optical permittivity is from r²SCAN in VASP.", "check_against_measurements": {"summary": "Barriers for holes were compared with 18 photoemission values from three groups, mostly of simple oxides on GaN. A change of insulator within one group's values was 0.63 eV off, against 1.03 eV for predicting no change, but among the metal oxides alone it was hardly better than predicting no change. Barriers for electrons failed the same check (1.6 eV off, no better than no change), and oxynitrides, the interface's own dipole and the other properties are unchecked.", "properties": {"barrier for holes": {"bar": "missed, with an error in a change of 0.63 eV, where 0.5 was allowed and predicting no change gives 1.03", "least_change_taken_as_resolved": "0.65 eV"}}, "failed": {"barrier for electrons": "an error in a change of 1.63 eV, against a bar of 0.50 and 1.60 for predicting no change"}}, "known_limit": "Against 12 measured cases on GaN and SiC, ten of this method's conduction edges were within about 0.8 eV, as often high as low. MgO's was about 3 eV too low, and that of an oxide of Al and Ti 1.5 eV too high. So a change in the barrier for electrons between insulators was no better than predicting none.", "caveats": ["By our own rule, a cell is partly crystallised if its cations' strongest Bragg peak is over half a perfect crystal's. Glassy ones have 0.15 to 0.4 of it, and some lie between.", "The hybrid's gaps of these glasses can miss those of real films by about 2 eV either way. Silica's is 9.9 eV against a measured 8.9 (Afanas'ev and Stesmans, 2000), and MgO's barriers on GaN are 2.3 eV for holes and 0.1 for electrons, against a measured 1.2 and 2.8 (Supardan and colleagues, 2019)."], "quench_ps": 14.1, "partly_crystallised": false, "density_g_cm3": 1.834, "optical_permittivity_zz": 2.052, "gap_ev": {"r2scan": 5.405, "hse06": 6.486, "dielectric_dependent_pbe0": 9.605, "dielectric_dependent_pbe0_with_vibrations": 9.007}, "cations": {"Al": {"anions_around": 4.133, "median_bond_angstrom": 1.759}, "B": {"anions_around": 3.0, "median_bond_angstrom": 1.365}}, "largest_force_left_ev_angstrom": 0.05, "structure_from_learned_potential": {"lattice_angstrom": [[12.094, 0.0, 0.0], [0.0, 12.094, 0.0], [0.0, 0.0, 12.094]], "sites_fractional": [["O", 0.1628, 0.8667, 0.1592], ["O", 0.1524, 0.4675, 0.0738], ["O", 0.2515, 0.2952, 0.1938], ["O", 0.9597, 0.892, 0.0364], ["Al", 0.8943, 0.4543, 0.4454], ["O", 0.5923, 0.7625, 0.6251], ["B", 0.5211, 0.1996, 0.8052], ["O", 0.4715, 0.258, 0.7243], ["Al", 0.2308, 0.4369, 0.1905], ["O", 0.2902, 0.8451, 0.3032], ["O", 0.3708, 0.504, 0.5036], ["O", 0.6283, 0.9247, 0.8528], ["B", 0.0845, 0.0436, 0.8801], ["O", 0.797, 0.1089, 0.5347], ["B", 0.7986, 0.3063, 0.7498], ["O", 0.3062, 0.285, 0.5621], ["Al", 0.6786, 0.5131, 0.8154], ["Al", 0.8895, 0.9688, 0.7498], ["Al", 0.2837, 0.427, 0.6002], ["Al", 0.531, 0.2614, 0.3578], ["B", 0.7037, 0.5436, 0.5722], ["B", 0.8922, 0.0837, 0.4827], ["B", 0.6046, 0.0335, 0.8714], ["B", 0.3668, 0.8446, 0.3851], ["O", 0.054, 0.3195, 0.9882], ["B", 0.4347, 0.9775, 0.5314], ["B", 0.3162, 0.1469, 0.3277], ["O", 0.7211, 0.7277, 0.0682], ["Al", 0.5051, 0.4503, 0.4646], ["O", 0.8082, 0.0957, 0.2585], ["O", 0.6779, 0.8675, 0.1931], ["B", 0.9184, 0.9643, 0.112], ["O", 0.7113, 0.418, 0.1311], ["O", 0.4045, 0.7457, 0.426], ["B", 0.2669, 0.8569, 0.1937], ["O", 0.8508, 0.442, 0.3139], ["B", 0.6597, 0.7104, 0.697], ["Al", 0.0221, 0.2891, 0.8411], ["O", 0.4541, 0.9009, 0.6122], ["O", 0.6842, 0.5831, 0.9369], ["O", 0.0908, 0.1642, 0.8992], ["O", 0.6297, 0.0839, 0.97], ["B", 0.7541, 0.6563, 0.983], ["B", 0.6028, 0.1946, 0.9851], ["O", 0.5365, 0.4781, 0.8035], ["O", 0.3959, 0.945, 0.4297], ["O", 0.4124, 0.7254, 0.6884], ["O", 0.9111, 0.877, 0.642], ["O", 0.1466, 0.1651, 0.0892], ["O", 0.9901, 0.1377, 0.4961], ["O", 0.5349, 0.7938, 0.0779], ["Al", 0.1124, 0.8708, 0.0283], ["B", 0.6948, 0.1136, 0.3005], ["O", 0.8588, 0.6708, 0.9486], ["O", 0.5188, 0.307, 0.4987], ["O", 0.3478, 0.4447, 0.7288], ["O", 0.5452, 0.0888, 0.7925], ["O", 0.635, 0.2453, 0.0781], ["O", 0.755, 0.4017, 0.7841], ["B", 0.644, 0.793, 0.1108], ["O", 0.5466, 0.2507, 0.9034], ["B", 0.1136, 0.4705, 0.7337], ["B", 0.4593, 0.8579, 0.1327], ["B", 0.7778, 0.1403, 0.644], ["O", 0.2483, 0.6874, 0.592], ["B", 0.0109, 0.2504, 0.5034], ["O", 0.248, 0.157, 0.4204], ["O", 0.086, 0.5528, 0.8009], ["Al", 0.1072, 0.6221, 0.549], ["O", 0.8925, 0.9965, 0.4066], ["O", 0.8719, 0.2556, 0.1571], ["O", 0.8045, 0.519, 0.541], ["O", 0.1872, 0.615, 0.4171], ["O", 0.8942, 0.2664, 0.7938], ["O", 0.9913, 0.7657, 0.7812], ["O", 0.5151, 0.3924, 0.1274], ["B", 0.6238, 0.3565, 0.1123], ["O", 0.1381, 0.4625, 0.2992], ["B", 0.0515, 0.4258, 0.0605], ["B", 0.8593, 0.1509, 0.1583], ["B", 0.9704, 0.7866, 0.668], ["B", 0.2224, 0.234, 0.4952], ["O", 0.6608, 0.2145, 0.321], ["O", 0.6919, 0.5988, 0.6848], ["O", 0.1092, 0.362, 0.7568], ["Al", 0.9314, 0.7888, 0.9225], ["B", 0.2979, 0.7185, 0.6915], ["O", 0.5087, 0.4075, 0.3218], ["Al", 0.4431, 0.2203, 0.5887], ["O", 0.2624, 0.1063, 0.2346], ["O", 0.2396, 0.73, 0.7833], ["Al", 0.8467, 0.4003, 0.1802], ["O", 0.9126, 0.9325, 0.2212], ["O", 0.1564, 0.4961, 0.6242], ["O", 0.0119, 0.0167, 0.8028], ["Al", 0.3207, 0.6414, 0.4709], ["B", 0.4458, 0.447, 0.7664], ["O", 0.1227, 0.2788, 0.5143], ["B", 0.1134, 0.5327, 0.3769], ["O", 0.0227, 0.5367, 0.4479], ["O", 0.7042, 0.7585, 0.7872], ["B", 0.4607, 0.4351, 0.2158], ["O", 0.6058, 0.5285, 0.5217], ["O", 0.9343, 0.3275, 0.5031], ["B", 0.7171, 0.8599, 0.8352], ["O", 0.1481, 0.9802, 0.9428], ["B", 0.6037, 0.9395, 0.2378], ["O", 0.953, 0.4538, 0.0957], ["O", 0.0155, 0.7157, 0.5956], ["O", 0.8247, 0.8894, 0.8621], ["B", 0.1023, 0.2159, 0.0036], ["O", 0.4213, 0.1807, 0.3255], ["O", 0.8955, 0.0725, 0.084], ["B", 0.2213, 0.1919, 0.1733], ["Al", 0.1108, 0.6906, 0.8305], ["O", 0.4949, 0.9343, 0.2103], ["O", 0.0793, 0.7486, 0.9589], ["O", 0.3644, 0.4893, 0.2134], ["B", 0.4843, 0.797, 0.6386], ["O", 0.7456, 0.2461, 0.6675], ["O", 0.4474, 0.0854, 0.5538], ["O", 0.3502, 0.8469, 0.1146], ["O", 0.7882, 0.0645, 0.7243], ["O", 0.6363, 0.0192, 0.3121], ["B", 0.8726, 0.9998, 0.2997]]}, "structure_after_r2scan": {"lattice_angstrom": [[11.953, -0.053, 0.03], [-0.053, 12.068, -0.298], [0.03, -0.298, 12.457]], "sites_fractional": [["O", 0.1649, 0.8635, 0.1579], ["O", 0.1483, 0.4803, 0.0914], ["O", 0.2712, 0.3043, 0.1753], ["O", 0.9574, 0.8876, 0.0409], ["Al", 0.8946, 0.4338, 0.4475], ["O", 0.6008, 0.7489, 0.6253], ["B", 0.5324, 0.2082, 0.7977], ["O", 0.482, 0.2699, 0.7178], ["Al", 0.2322, 0.4421, 0.1966], ["O", 0.2644, 0.855, 0.3182], ["O", 0.3717, 0.5084, 0.4959], ["O", 0.6343, 0.935, 0.8387], ["B", 0.0917, 0.0504, 0.8961], ["O", 0.7737, 0.0986, 0.55], ["B", 0.8279, 0.3097, 0.7503], ["O", 0.2986, 0.2861, 0.5599], ["Al", 0.697, 0.5046, 0.8068], ["Al", 0.9012, 0.9716, 0.7576], ["Al", 0.297, 0.4329, 0.597], ["Al", 0.5154, 0.2644, 0.3549], ["B", 0.7099, 0.538, 0.5742], ["B", 0.8637, 0.0725, 0.4886], ["B", 0.6134, 0.0447, 0.8573], ["B", 0.3484, 0.8479, 0.3918], ["O", 0.0559, 0.3357, 0.9861], ["B", 0.4413, 0.9813, 0.5297], ["B", 0.2923, 0.1541, 0.3331], ["O", 0.7199, 0.7487, 0.0349], ["Al", 0.5076, 0.4559, 0.4643], ["O", 0.7931, 0.0986, 0.2505], ["O", 0.6658, 0.8864, 0.16], ["B", 0.9112, 0.962, 0.1131], ["O", 0.7061, 0.426, 0.1405], ["O", 0.3938, 0.7478, 0.4145], ["B", 0.2554, 0.8333, 0.2104], ["O", 0.8546, 0.4296, 0.3182], ["B", 0.6652, 0.7045, 0.6991], ["Al", 0.0469, 0.297, 0.8397], ["O", 0.512, 0.9105, 0.5782], ["O", 0.686, 0.581, 0.9256], ["O", 0.102, 0.1732, 0.9072], ["O", 0.6312, 0.0972, 0.956], ["B", 0.7562, 0.66, 0.9652], ["B", 0.5994, 0.2065, 0.9766], ["O", 0.5691, 0.4431, 0.7793], ["O", 0.3722, 0.946, 0.4479], ["O", 0.4108, 0.7709, 0.6688], ["O", 0.9206, 0.8779, 0.6487], ["O", 0.1265, 0.1899, 0.0997], ["O", 0.9687, 0.1142, 0.5093], ["O", 0.5305, 0.75, 0.1002], ["Al", 0.1117, 0.8759, 0.0342], ["B", 0.6775, 0.1167, 0.2868], ["O", 0.8647, 0.669, 0.9371], ["O", 0.5136, 0.3119, 0.4954], ["O", 0.3885, 0.4408, 0.7009], ["O", 0.5604, 0.1008, 0.7771], ["O", 0.6224, 0.2581, 0.0708], ["O", 0.8022, 0.4118, 0.7886], ["B", 0.638, 0.7905, 0.0967], ["O", 0.5448, 0.2597, 0.896], ["B", 0.1365, 0.476, 0.74], ["B", 0.451, 0.8028, 0.1632], ["B", 0.778, 0.138, 0.6574], ["O", 0.2514, 0.6893, 0.5856], ["B", 0.9965, 0.2259, 0.5161], ["O", 0.2237, 0.1576, 0.4234], ["O", 0.1083, 0.5623, 0.8034], ["Al", 0.1092, 0.6132, 0.5529], ["O", 0.8511, 0.999, 0.3994], ["O", 0.8582, 0.254, 0.1486], ["O", 0.8087, 0.5018, 0.5443], ["O", 0.1818, 0.605, 0.4192], ["O", 0.9275, 0.263, 0.7754], ["O", 0.9957, 0.7653, 0.7791], ["O", 0.5076, 0.406, 0.1353], ["B", 0.6156, 0.368, 0.1155], ["O", 0.1388, 0.4425, 0.3067], ["B", 0.0478, 0.437, 0.07], ["B", 0.8475, 0.1491, 0.153], ["B", 0.9752, 0.7844, 0.67], ["B", 0.2065, 0.2274, 0.5086], ["O", 0.6445, 0.2181, 0.3111], ["O", 0.7035, 0.5947, 0.6844], ["O", 0.1426, 0.3699, 0.7684], ["Al", 0.9356, 0.7901, 0.9174], ["B", 0.3006, 0.7408, 0.677], ["O", 0.5037, 0.4099, 0.325], ["Al", 0.4372, 0.2267, 0.5802], ["O", 0.2361, 0.1256, 0.2391], ["O", 0.243, 0.7555, 0.768], ["Al", 0.8413, 0.3985, 0.1851], ["O", 0.9051, 0.9381, 0.2206], ["O", 0.1677, 0.4955, 0.6291], ["O", 0.0244, 0.0143, 0.8176], ["Al", 0.3179, 0.6412, 0.4626], ["B", 0.4811, 0.396, 0.7379], ["O", 0.1059, 0.2526, 0.5496], ["B", 0.1126, 0.5143, 0.3846], ["O", 0.0263, 0.5132, 0.4597], ["O", 0.7036, 0.7587, 0.7892], ["B", 0.4557, 0.4451, 0.2259], ["O", 0.6117, 0.5314, 0.5218], ["O", 0.925, 0.3039, 0.4941], ["B", 0.7211, 0.8638, 0.8314], ["O", 0.1486, 0.994, 0.9664], ["B", 0.5888, 0.9321, 0.2296], ["O", 0.9467, 0.4566, 0.1058], ["O", 0.0157, 0.7085, 0.5975], ["O", 0.8299, 0.8916, 0.8608], ["B", 0.0986, 0.2327, 0.0083], ["O", 0.4009, 0.1828, 0.3364], ["O", 0.8852, 0.0666, 0.0828], ["B", 0.2148, 0.2087, 0.172], ["Al", 0.1228, 0.7037, 0.8239], ["O", 0.4837, 0.8883, 0.236], ["O", 0.0873, 0.7598, 0.9502], ["O", 0.3614, 0.5044, 0.2315], ["B", 0.505, 0.8113, 0.6228], ["O", 0.7546, 0.2475, 0.6834], ["O", 0.4419, 0.0895, 0.5623], ["O", 0.3418, 0.779, 0.1526], ["O", 0.8012, 0.0678, 0.734], ["O", 0.6128, 0.0247, 0.2935], ["B", 0.8533, 0.005, 0.294]]}, "run_times": ["r²SCAN and HSE06 on the channel's crystal in our DFT code (4 atoms): 11 s on 16 vCPUs (Intel Xeon).", "melt, quench and vibrations of the glass with PET-MAD, 6 runs (125 atoms): 2,327 to 3,425 s each on 4 vCPUs (AMD EPYC).", "r²SCAN relaxation of the glass in our DFT code, 6 runs (125 atoms): 206 to 721 s each on 16 vCPUs (AMD EPYC, Intel Xeon).", "levels of the glass in our DFT code, once with HSE06 and twice with dielectric-dependent PBE0, 6 runs (125 atoms): 221 to 334 s each on 16 vCPUs (AMD EPYC).", "melt and quench of the insulator on the channel with PET-MAD, 10 runs (312 atoms): 1,132 to 2,478 s each on 16 vCPUs (AMD EPYC, Intel Xeon).", "r²SCAN relaxation of the stack in our DFT code, 10 runs (402 atoms): 334 to 1,125 s each on 16 vCPUs (AMD EPYC, Intel Xeon)."]}